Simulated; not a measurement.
{"formula": "Nb6WRh", "space_group": "Pm-3", "property": "plasma frequency and Fermi velocity", "method": {"name": "r²SCAN", "program": "The DFT code and BoltzTraP2 26.3.1", "known_error": "In our tests on 28 metals, its plasma frequencies missed the measured ones by 13% in the median and were mostly too high, most of all in the magnets Fe and FeSn, at 1.7 and 2.6 times the measured."}, "notes": ["BoltzTraP2 interpolated the bands from 589 irreducible k-points. The sums over the Fermi surface are at 300 K, without spin–orbit coupling. The plasma frequency is Drude's, unscreened. All electrons are taken to have one mean free path λ, which isn't calculated. Correlations that make electrons heavier are left out."], "values": {"plasma_frequency_eV": 3.84, "rms_fermi_velocity_1e5_m_per_s": 3.46, "resistivity_times_mean_free_path_1e-16_ohm_m2": 12.5}, "structure": {"cell": {"a": 5.182}, "sites": [["Nb", "6f", 0.2496, 0, 0.5], ["W", "1a", 0, 0, 0], ["Rh", "1b", 0.5, 0.5, 0.5]], "relaxed_in": "r²SCAN", "starting_structure": "a calculated one from the Alexandria database"}, "ground_state": {"method": "r²SCAN", "program": "dft", "energy_above_hull_meV_per_atom": 42, "magnetic_order": "none"}, "notes_on_the_results": {"notes": ["On their own k-mesh, these sums have 0.82 states per eV and atom at the Fermi level."]}, "run_times": {"this_property": ["r²SCAN single point with band energies, 2 runs (8 atoms, 432 k-points): 12 s (bands at 45 k-points) and 24 s (bands at 90 k-points) on 4 vCPUs (Intel Xeon).", "r²SCAN single point with band energies, 5 runs (8 atoms, 432 k-points): from 5 s (bands at 238 k-points) to 24 s (bands at 320 k-points) on 16 vCPUs, summing to 58 s.", "BoltzTraP2, band interpolation and Boltzmann transport, 4 runs (8 atoms): from 3 s (6 bands, 45 irreducible k-points) to 6 s (7 bands, 589 irreducible k-points) on 4 vCPUs (Intel Xeon), summing to 16 s.", "Together these used 19 vCPU-minutes."]}}